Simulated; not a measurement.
{"formula": "TiSnO3", "space_group": "P2_1/m", "property": "large polarons", "method": {"name": "r²SCAN+rVV10, by Fröhlich's model and Feynman's solution of it, from the band masses, the Born charges and the vibrations at Γ, with the response to a field in r²SCAN", "program": "dft", "known_error": "In our tests on six simple semiconductors and halides, the electrons' coupling lay within 20% of the value that follows from measurements in five (listed by Devreese, arXiv:cond-mat/0004497) and was half of it in CuCl (whose measured phonon we took from memory), and holes, edges of d or f bands and compounds of Pb, Bi or Po weren't tested."}, "notes": ["Spin–orbit coupling is left out. Where an edge is made of the levels of Sn, other than s levels, it can change that carrier's mass severalfold, and the other values change with the mass.", "Masses are in electron masses, at the polar phonons' energy from each band edge, and α is the Fröhlich coupling. The model leaves out short-range forces, which can trap a carrier whatever its α.", "Here k is in the reciprocal vectors of the cell that is given.", "The remaining notes are on the crystal's structure and ground state.", "The gap in r²SCAN+rVV10 is typically 20 to 30% too narrow, by our tests."], "values": {"electron_frohlich_coupling": 4.25, "electron_polaron_binding_meV": 261, "electron_polaron_mass_m_e": 14, "hole_frohlich_coupling": 2.78, "hole_polaron_binding_meV": 167, "hole_polaron_mass_m_e": 2.7, "mean_longitudinal_polar_phonon_meV": 58}, "structure": {"cell": {"a": 6.151, "b": 3.658, "c": 6.702, "beta": 111.4}, "sites": [["Ti", "2e", 0.0178, 0.25, 0.1936], ["Sn", "2e", 0.4196, 0.25, 0.7225], ["O", "2e", 0.0532, 0.25, 0.902], ["O", "2e", 0.3091, 0.25, 0.3865], ["O", "2e", 0.8059, 0.25, 0.3269]], "relaxed_in": "r²SCAN+rVV10", "starting_structure": "a calculated one from the Alexandria database"}, "ground_state": {"method": "r²SCAN+rVV10", "program": "dft", "energy_above_hull_meV_per_atom": 68, "magnetic_order": "none"}, "notes_on_the_results": {"notes": ["ε∞ is 5.63 and ε₀ is 24.6, and 1/ε∞ − 1/ε₀, as a mean over directions, is 0.133. The longitudinal polar modes that screen most lie between 17 and 102 meV. One mean stands for them only roughly.", "Electrons, at the zone-boundary point k = (0.5, 0, −0.5): the conductivity mass is 3.7, and α uses ⟨√m⟩² = 4.0. Summed over the polar modes, α is 4.25, and with a mean phonon of 58 meV the length √(ħ/2mω) is 4.0 Å. The polaron is bound by 261 meV, and its mass is 14. With the band's anisotropy, the coupling adds to the polaron's mass, to first order, as α = 5.37 would in a round band. By direction and band, the masses run from about 1.7 to 16 or more, so one mass stands for them only roughly. So heavy a carrier, with so short a length, may really be a small polaron, which this model doesn't describe. The band is no ellipsoid, and by a rough estimate its warping could change the polaron's mass by a tenth to a fifth.", "Holes, at the zone-boundary point k = (0.5, 0, 0): the conductivity mass is 1.2, and α uses ⟨√m⟩² = 1.6. Summed over the polar modes, α is 2.78, and with a mean phonon of 58 meV the length √(ħ/2mω) is 6.4 Å. The polaron is bound by 167 meV, and its mass is 2.7. With the band's anisotropy, the coupling adds to the polaron's mass, to first order, as α = 3.82 would in a round band. By direction and band, the masses run from about 0.50 to 7.4 or more, so one mass stands for them only roughly.", "Each band within 0.12 eV of an edge is calculated out to 0.4 Å⁻¹ from it, and interpolated smoothly between the calculated directions. The conductivity mass is from the carriers' mean squared speed in those bands, by Boltzmann's weights. Their kT is set to two fifths of the phonons' energy, so that a parabolic band's current would be carried at that energy.", "For the coupling and the range of masses, a band is taken as a parabola in each direction, which understates α and the polaron's mass where it flattens further out. Where it doesn't reach the phonons' energy, the parabola is fitted where it comes nearest to that, and is rough. In the coupling, a split-off band counts by its Boltzmann factor at 300 K, or is left out if it's over 0.04 eV away and flat in some direction. A polaron's mass is the conductivity mass times the factor that Feynman's whole solution gives for the ellipsoid that best fits its band.", "The remaining notes are on the crystal's structure and ground state.", "Another structure of this formula, one from the Materials Project in space group R-3, lies 41 meV per atom below the crystal."]}, "run_times": {"this_property": ["r²SCAN+rVV10 finite-difference Γ-point phonons with their ground state (10 atoms, 96 k-points): 49 s on 16 vCPUs (AMD EPYC).", "r²SCAN DFPT permittivity and Born charges with their ground state (10 atoms, 96 k-points, further k-points of its own for the field's response): 15 s on 16 vCPUs (AMD EPYC).", "r²SCAN+rVV10 single point with band energies, 2 runs (10 atoms, 80 k-points, bands at 98 k-points): 6 to 8 s each on 16 vCPUs (AMD EPYC).", "r²SCAN+rVV10 single point with band energies, 3 runs (10 atoms, 80 k-points): from 9 s (bands at 13 k-points) to 10 s (bands at 8 k-points) on 4 vCPUs (AMD EPYC), summing to 28 s.", "Together these used 23 vCPU-minutes."]}}